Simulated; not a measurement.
{"formula": "Mo3Rh3Pd2", "space_group": "Immm", "property": "Bader charges", "method": {"name": "r²SCAN, with Bader's analysis of the density", "program": "our DFT code", "known_error": "In our tests on over 100 crystals, our DFT code's and VASP's mean charges of an element differed by 0.01 e in the median, and by about 0.3 e at most, in perchlorates, where our DFT code's match a calculation with all the electrons."}, "notes": ["Sites are numbered by element in the order of the structure's list, and are given only where an element's atoms differ by 0.05 e or more.", "A Bader charge is not an oxidation state: in a salt it's usually smaller, and in an alloy it also counts how the atoms share the space.", "Our own script averages the atoms' charges, and gives any maximum of the density on a bond between two like atoms of a non-metal or metalloid to those atoms.", "Electrons between the atoms, as in an electride, count as an atom's unless the density has a maximum there."], "values": {"mean_charges_e": {"Mo": 0.79, "Rh": -0.54, "Pd": -0.36}, "charges_of_unlike_sites_e": {"Mo1": 0.67, "Mo2": 0.84, "Rh1": -0.62, "Rh2": -0.51}, "mean_basin_volumes_Å3": {"Mo": 13.3, "Rh": 15.3, "Pd": 15.3}}, "structure": {"cell": {"a": 3.844, "b": 3.863, "c": 15.691}, "sites": [["Mo", "2a", 0, 0, 0], ["Mo", "4j", 0.5, 0, 0.1231], ["Rh", "2c", 0.5, 0.5, 0], ["Rh", "4j", 0.5, 0, 0.3803], ["Pd", "4i", 0, 0, 0.251]], "relaxed_in": "r²SCAN", "starting_structure": "a calculated one from the Alexandria database"}, "ground_state": {"method": "r²SCAN", "program": "our DFT code", "energy_above_hull_meV_per_atom": 62, "magnetic_order": "none"}, "run_times": {"this_property": ["Our DFT code, r²SCAN single point with Bader charges (8 atoms, 800 k-points): 38 s on 4 vCPUs (AMD EPYC)."]}}